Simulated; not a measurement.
{"material": "5 layers of WSe₂, stacked as AbA BcB CaC AbA BaB", "series": ["5 layers of WSe₂: the stacking changes"], "method": "Plane-wave PAW DFT in VASP, with static nuclei and a dipole correction, for a free-standing stack. It's relaxed in r²SCAN+rVV10 at 380 eV and 12×12 k-points, and again in each of rev-vdW-DF2, optB86b-vdW and LDA, on that method's own lattice. The lattice is the lone layer's. HSE06-D3(BJ) gives single points on the r²SCAN+rVV10 structures, at 350 eV and 6×6 k-points. Levels are generalised Kohn–Sham ones, on the mesh and the lines of symmetry, or for HSE06 on its mesh and at the main method's edges and valleys. Spin–orbit coupling is left out unless it's named, and starts with spin were tried in r²SCAN+rVV10. Each layer's type of structure is assumed, and it may never have been made in that form. The stacking is chosen, and keeps its threefold symmetry. It needn't be the lowest. The FFT grids are set by hand, so that compared runs share them, and VASP warns wherever one is under its accurate size.", "definitions": "A stacking's letters are its planes' sites from the bottom, with capitals for the anions and a space between layers. Two layers are parallel if the sites run the same way from the first plane of each to its second. The binding energy is against the layers alone on the same lattice, per area of one interface, and a spacing is between the facing planes of atoms. The potential's step is the electrostatic potential in the vacuum above less that below, and so is positive where the dipole points up. An electron's vacuum level is that much higher below than above. The polarisation is the dipole per area, which is ε₀ times the step. The moved electrons are those that cross the middle of a gap as the layers are put together.", "known_errors": ["Against measurements, r²SCAN+rVV10's mean absolute error, as a share of their mean, is 16% for the steps of BN's and four dichalcogenides' parallel stacks of 2 to 6 layers (chiefly Wang et al., arXiv:2108.07659, and Cao et al., arXiv:2407.20303; 14 values, mostly too low; 18% in changes between like cases, with 13 of 16 the right way; mark met); 0.3% for hexagonal layers' lattice constants, against their bulk crystals' (11 values, mostly too high; 2.2% in changes between like cases, with 53 of 53 the right way; mark met); 1.6% for the distances between layers' middles, against their bulk crystals' (13 values, mostly too high; 3.4% in changes between like cases, with 67 of 67 the right way; mark met). The marks are our own, and were set beforehand.", "r²SCAN+rVV10's steps are 10% off measured ones in bilayers and 20% in thicker stacks, for BN and dichalcogenides. It puts MoS₂'s above those of WS₂, MoSe₂ and WSe₂, where the one study of all four puts it lowest.", "The LDA has no long-range dispersion. Its binding energies in an early sample of bilayers differ from r²SCAN+rVV10's by 34% (144 cases, mostly below, and 50% at worst).", "Band edges and gaps weren't checked against measurements. These methods' gaps, HSE06's included, are usually under a free layer's quasiparticle gap."], "layers": [{"layer": "WSe₂", "structure": "trigonal prismatic (H)", "r²SCAN+rVV10": {"own_lattice_constant_A": 3.303, "strain_percent": 0.0, "size_of_its_own_step_V": 0.0}}], "each_layer_against_the_one_below": ["parallel", "parallel", "parallel", "antiparallel"], "lattice_constant_A": {"r²SCAN+rVV10": 3.303, "rev-vdW-DF2": 3.299, "optB86b-vdW": 3.297, "LDA": 3.252}, "binding_energy_meV_per_A2": {"r²SCAN+rVV10": 22.05, "LDA": 12.7}, "spacings_from_the_bottom_A": {"r²SCAN+rVV10": [3.277, 3.27, 3.27, 3.264], "rev-vdW-DF2": [3.185, 3.185, 3.185, 3.176], "optB86b-vdW": [3.197, 3.197, 3.198, 3.187], "LDA": [3.08, 3.087, 3.087, 3.064]}, "potential's_step_mV": {"r²SCAN+rVV10": -145.7, "rev-vdW-DF2": -160.0, "optB86b-vdW": -152.5, "LDA": -197.6, "HSE06-D3(BJ)": -137.3}, "methods_agree_on_its_sign": "yes", "polarisation_pC_per_m": {"r²SCAN+rVV10": -1.29, "rev-vdW-DF2": -1.417, "optB86b-vdW": -1.35, "LDA": -1.75, "HSE06-D3(BJ)": -1.216}, "rise_of_the_mean_potential_at_the_atoms_from_each_layer_to_the_next_mV": {"r²SCAN+rVV10": [-40.1, -48.6, -48.5, -8.1], "rev-vdW-DF2": [-42.6, -53.3, -52.7, -10.8], "rev-vdW-DF2 with spin–orbit coupling": [-42.3, -52.9, -52.4, -10.7], "optB86b-vdW": [-41.1, -50.8, -50.2, -9.8], "LDA": [-52.1, -65.7, -64.2, -14.5], "HSE06": [-37.2, -45.8, -45.7, -8.2]}, "electrons_moved_up_across_each_gap_1e12_per_cm2": {"r²SCAN+rVV10": [1.34, 1.44, 1.44, 0.08]}, "gap_eV": {"r²SCAN+rVV10": 1.224, "rev-vdW-DF2": 1.028, "rev-vdW-DF2 with spin–orbit coupling": 0.876, "optB86b-vdW": 1.056, "LDA": 0.934, "HSE06": 1.621}, "valence_and_conduction_edges_against_the_vacuum_above_eV": {"r²SCAN+rVV10": [-5.103, -3.879], "rev-vdW-DF2": [-5.126, -4.097], "rev-vdW-DF2 with spin–orbit coupling": [-5.071, -4.195], "optB86b-vdW": [-5.087, -4.032], "LDA": [-5.109, -4.175], "HSE06": [-5.276, -3.656]}, "their_places": {"r²SCAN+rVV10": ["Γ, with 1%, 10%, 33%, 43% and 12% on the layers from the bottom", "0.53 of the way from Γ to K, with 24%, 37%, 25%, 11% and 4% on the layers from the bottom"], "rev-vdW-DF2 with spin–orbit coupling": ["Γ, with 1%, 8%, 32%, 46% and 13% on the layers from the bottom", "0.56 of the way from Γ to K, with 28%, 39%, 24%, 8% and 1% on the layers from the bottom"], "HSE06": ["Γ, with 1%, 12%, 34%, 41% and 12% on the layers from the bottom", "0.53 of the way from Γ to K, with 22%, 36%, 26%, 12% and 4% on the layers from the bottom"]}, "r²SCAN+rVV10_structure": {"cell_A": [[2.8606, -1.6516, 0.0], [2.8606, 1.6516, 0.0], [0.0, 0.0, 44.0]], "fractional_positions": {"Se": "0.0000 0.0000 0.1618; 0.0000 0.0000 0.2376; 0.3333 0.3333 0.3120; 0.3333 0.3333 0.3878; 0.6667 0.6667 0.4622; 0.6667 0.6667 0.5380; 0.0000 0.0000 0.6123; 0.0000 0.0000 0.6881; 0.3333 0.3333 0.7623; 0.3333 0.3333 0.8381", "W": "0.3333 0.3333 0.1996; 0.6667 0.6667 0.3499; 0.0000 0.0000 0.5000; 0.3333 0.3333 0.6502; 0.0000 0.0000 0.8002"}}, "run_times": ["r²SCAN+rVV10 relaxation in VASP, 3 runs (3 atoms): 64 to 112 s each on 8 vCPUs (AMD EPYC).", "r²SCAN+rVV10 relaxation in VASP (15 atoms): 1,660 s on 16 vCPUs (AMD EPYC).", "r²SCAN+rVV10 single point and bands in VASP (15 atoms): 341 s on 32 vCPUs (AMD EPYC).", "rev-vdW-DF2 relaxation in VASP, 2 runs (3 atoms): 71 to 74 s each on 8 vCPUs (AMD EPYC).", "rev-vdW-DF2 relaxation in VASP (15 atoms): 456 s on 16 vCPUs (AMD EPYC).", "rev-vdW-DF2 single point and bands in VASP (15 atoms): 220 s on 16 vCPUs (AMD EPYC).", "rev-vdW-DF2 single point and bands with spin–orbit coupling in VASP (15 atoms): 1,010 s on 32 vCPUs (AMD EPYC).", "optB86b-vdW relaxation in VASP, 2 runs (3 atoms): 71 to 81 s each on 8 vCPUs (AMD EPYC, Intel Xeon).", "optB86b-vdW relaxation in VASP (15 atoms): 423 s on 16 vCPUs (Intel Xeon).", "optB86b-vdW single point and bands in VASP (15 atoms): 230 s on 16 vCPUs (Intel Xeon).", "LDA relaxation in VASP, 2 runs (3 atoms): 26 to 29 s each on 8 vCPUs (AMD EPYC).", "LDA relaxation in VASP (15 atoms): 443 s on 16 vCPUs (Intel Xeon).", "LDA single point and bands in VASP (15 atoms): 202 s on 16 vCPUs (AMD EPYC).", "r²SCAN+rVV10 single points with spin in VASP (15 atoms): 1,168 s on 16 vCPUs (Intel Xeon).", "r²SCAN+rVV10 single points of the layers, together and alone, in VASP (15 atoms): 482 s on 16 vCPUs (AMD EPYC).", "HSE06-D3(BJ) single point in VASP (15 atoms): 1,342 s on 32 vCPUs (AMD EPYC)."]}